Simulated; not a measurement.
{"formula": "Cu2InAlTe4", "space_group": "I-42m", "property": "vacancy", "of": {"defect": "Te vacancy", "charge": 0}, "method": {"name": "r²SCAN+rVV10 supercell, relaxed in a fixed cell", "program": "dft", "known_error": "In 25 pure metals the vacancy's energy was 0.3 eV from the measured one on average and up to 1.1 eV off, and five vacancies other than O's in compounds with a gap were 0.2 to 1.1 eV too low; no alloy or metallic compound was checked, and of magnetic compounds only two oxides, whose O vacancies were 0.3 and 0.9 eV too high."}, "notes": ["It is in a supercell of 64 atoms that repeats every 12.2 Å.", "In the compound the chemical potential of Te is at most its element's, and wherever it is lower, the vacancy costs less by as much.", "Only the neutral defect was calculated, though in a crystal with a gap a charged one may cost less.", "The values leave out spin–orbit coupling.", "The remaining notes are on the crystal's structure and ground state.", "r²SCAN+rVV10 puts Cu's and Ag's filled d levels too high, so such a compound's gap is typically 0.6 to 1.1 eV too narrow, and can close.", "With spin–orbit coupling a gap in r²SCAN+rVV10 is usually too narrow, so it needn't be nearer the real one than the gap without."], "structure": {"cell": {"a": 6.1, "c": 12.197}, "sites": [["Cu", "4d", 0, 0.5, 0.25], ["In", "2a", 0, 0, 0], ["Al", "2b", 0, 0, 0.5], ["Te", "8i", 0.2372, 0.2372, 0.3638]], "relaxed_in": "r²SCAN+rVV10", "starting_structure": "a calculated one from the Alexandria database"}, "values": {"formation_energy_with_its_atom_put_in_its_element_eV": 2.67, "the_same_with_no_atom_moved_eV": 3.86, "element_as": "trigonal Te (space group P3_121)", "change_of_net_moment_muB": 0.0}, "ground_state": {"method": "r²SCAN+rVV10", "program": "dft", "energy_above_hull_meV_per_atom": 3, "magnetic_order": "none"}, "notes_on_the_results": {"notes": ["Relaxing moves the nearest atoms: 2 Cu by 0.54 Å outwards; 1 Al by 0.29 Å inwards; 1 In by 0.83 Å inwards. The only distance that shortens by 0.4 Å or more, to under 3.6 Å, is Al–In, from 4.31 to 3.04 Å.", "The crystal's gap in r²SCAN+rVV10 is 0.65 eV, and the vacancy leaves no level deep in it, and no free electrons or holes. Its filled levels lie in the valence band or near it, so any electrons that it frees lie that low, which doesn't rule out a deep donor.", "A learned potential (PET-OMat) gave DFT its first guess. It also pushed the atoms around this vacancy to look for other minima, and the lowest that it reached in that way led DFT to a higher form. From the undistorted crystal, DFT reached the same energy. Also relaxed: the same site from a pushed guess, 0.43 eV higher (its largest move is Cu's 1.23 Å and its shortest new contact is Cu–Cu at 2.50 Å)."]}, "run_times": {"this_property": ["The learned potential PET-OMat, relaxations of a supercell with a vacancy (63 atoms, 1 defect position): 31 s on 16 vCPUs (AMD EPYC).", "r²SCAN+rVV10 relaxation in a fixed cell, 4 runs (9 k-points): from 59 s (64 atoms, 5 steps) to 3.0 min (63 atoms, 9 steps) on 16 vCPUs (Intel Xeon), summing to 8.0 min.", "r²SCAN+rVV10 single point, 8 runs (63 atoms): from 23 s (9 k-points) to 2.3 min (3×3×3 k-mesh) on 16 vCPUs, summing to 13 min.", "r²SCAN+rVV10 single point (8 atoms, 72 k-points): 8 s on 4 vCPUs (Intel Xeon).", "Together these used 5.7 vCPU-hours.", "Its runs, timed or not, include those on the perfect crystal, but not any shared ones behind its element's energy."]}}